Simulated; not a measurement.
{"formula": "BaSrMgSbAs", "space_group": "Cmc2_1", "property": "band gap", "method": {"name": "HSE06, without phonons or spin–orbit coupling, but for the values that name the coupling", "program": "dft", "known_error": "In our tests on 150 semiconductors to which it gave 1 to 4 eV, HSE06 missed the measured gap by 0.3 eV on average, and was up to about 1 eV too narrow in ionic ones."}, "notes": ["The change that spin–orbit coupling makes to the gap is from HSE06 made self-consistent with it.", "In our tests on 16 gaps under 4 eV, HSE06 with the coupling was 0.2 eV narrower than measured on average, and it can be 1 eV narrower in an ionic crystal.", "Coordinates of k are in the reciprocal axes of the conventional cell."], "structure": {"cell": {"a": 4.671, "b": 17.313, "c": 8.211}, "sites": [["Ba", "4a", 0, 0.039, 0], ["Sr", "4a", 0, 0.196, 0.322], ["Mg", "4a", 0, 0.4071, 0.1365], ["Sb", "4a", 0, 0.1774, 0.7143], ["As", "4a", 0, 0.4429, 0.8014]], "relaxed_in": "r²SCAN+rVV10", "starting_structure": "a calculated one from the Open Quantum Materials Database"}, "values": {"band_gap_eV": 1.62, "gap_type": "indirect", "valence_top_at": "Γ", "conduction_bottom_at": "zone-boundary point k = (0, 1, 0)", "least_direct_gap_eV": 1.9, "least_direct_gap_at": "Γ", "band_gap_with_spin_orbit_eV": 1.48, "least_direct_gap_with_spin_orbit_eV": 1.76}, "ground_state": {"method": "r²SCAN+rVV10", "program": "dft", "energy_above_hull_meV_per_atom": 80, "band_gap_eV": 1.38, "band_gap_with_spin_orbit_eV": 1.26, "magnetic_order": "none"}, "run_times": {"this_property": ["HSE06 single point with band energies (10 atoms, 48 k-points, bands at 4 k-points): 38 s on 16 vCPUs (Intel Xeon).", "HSE06 single point (10 atoms, 12 k-points): 14 s on 16 vCPUs (Intel Xeon).", "HSE06+SOC single point (10 atoms, 12 k-points): 70 s on 16 vCPUs (Intel Xeon).", "Together these used 33 vCPU-minutes."]}}